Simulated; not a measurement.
{"formula": "SnTeSe4", "space_group": "P2/m", "property": "Seebeck coefficient against doping and temperature", "of": {"carriers": "holes"}, "method": {"name": "Boltzmann equation at a constant relaxation time, on r²SCAN's bands with spin–orbit coupling and without rVV10", "program": "The DFT code and BoltzTraP2 26.3.1", "known_error": "In our tests on six undoped semimetals at 300 K, it had the wrong sign in four, and missed the measured coefficients by 9 to 177 μV/K. In later tests with the DFT code on ScAs and WSi₂, whose bands overlap by over 1 eV, it had the right signs, and missed their small coefficients by up to 7 μV/K. In our tests on 18 doped crystals with gaps under 1 eV in r²SCAN, it missed 76 measured coefficients by 24 μV/K in the median, and nine in ten by under 100."}, "notes": ["BoltzTraP2 interpolated the bands from 598 k-points that symmetry leaves distinct, and misses further points near the edges by about 1 meV.", "Each mass is that of one parabolic band with as many holes and the same conductivity or Seebeck coefficient. Those are of the holes alone, and count the undoped crystal's own among them.", "The values without an axis are for grains of all orientations side by side. In so low a symmetry the axes are the conductivity's principal ones, which are found anew at each doping and temperature.", "While one sign of carrier conducts, the coefficient depends on how the relaxation time changes with energy, and not on its length. The second set of values has scattering in proportion to the density of states, which in doped crystals missed measurements by more, nearly always falling short, and sometimes had the wrong sign. Among undoped semimetals it had the measured sign in CoSi, NbP, NbAs, TaAs and ScAs, but on r²SCAN's bands not in Fe₂VAl.", "Doping only moves the Fermi level in the static crystal's bands, which is crude at 10²¹ per cm³. Phonon drag and polarons are left out, and whether the crystal can be so doped or so heated isn't calculated."], "caution": "Some of these results are doubtful; see the notes after them.", "values": {"net_doping_per_cm3": [1e+18, 1e+19, 1e+20, 1e+21], "seebeck_coefficient_microvolt_per_K": {"300 K": [54, 79, 155, 72], "600 K": [54, 67, 152, 116], "900 K": [39, 47, 109, 138]}, "seebeck_coefficient_with_scattering_by_density_of_states_microvolt_per_K": {"300 K": [-81, -81, -27, 44], "600 K": [-80, -81, -78, 52], "900 K": [-74, -75, -78, 23]}, "seebeck_coefficient_by_axis_microvolt_per_K": {"best conducting": {"300 K": [65, 85, 131, 75], "600 K": [48, 60, 141, 119], "900 K": [35, 43, 106, 141]}, "second": {"300 K": [58, 88, 187, 72], "600 K": [77, 91, 178, 117], "900 K": [62, 70, 133, 140]}, "third": {"300 K": [28, 55, 164, 66], "600 K": [33, 45, 132, 109], "900 K": [16, 23, 78, 130]}}, "conductivity_over_relaxation_time_1e18_per_ohm_m_s": {"300 K": [2.8, 2.9, 5.9, 44], "600 K": [6.1, 6.2, 8.0, 41], "900 K": [10, 10, 11, 39]}, "conductivity_over_relaxation_time_by_axis_1e18_per_ohm_m_s": {"best conducting": {"300 K": [4.0, 4.2, 8.4, 54], "600 K": [7.5, 7.6, 9.8, 50], "900 K": [12, 12, 13, 47]}, "second": {"300 K": [2.5, 2.6, 5.5, 50], "600 K": [6.1, 6.2, 8.5, 47], "900 K": [11, 11, 12, 45]}, "third": {"300 K": [2.0, 2.0, 3.7, 28], "600 K": [4.7, 4.7, 5.7, 26], "900 K": [8.1, 8.1, 8.5, 25]}}, "undoped_seebeck_coefficient_microvolt_per_K": {"300 K": 51, "600 K": 52, "900 K": 39}, "undoped_seebeck_coefficient_with_scattering_by_density_of_states_microvolt_per_K": {"300 K": -81, "600 K": -80, "900 K": -74}, "undoped_seebeck_coefficient_by_axis_microvolt_per_K": {"best conducting": {"300 K": 62, "600 K": 47, "900 K": 35}, "second": {"300 K": 55, "600 K": 75, "900 K": 61}, "third": {"300 K": 25, "600 K": 32, "900 K": 16}}, "undoped_conductivity_over_relaxation_time_1e18_per_ohm_m_s": {"300 K": 2.8, "600 K": 6.1, "900 K": 10}, "undoped_conductivity_over_relaxation_time_by_axis_1e18_per_ohm_m_s": {"best conducting": {"300 K": 3.9, "600 K": 7.5, "900 K": 12}, "second": {"300 K": 2.5, "600 K": 6.1, "900 K": 11}, "third": {"300 K": 2.0, "600 K": 4.7, "900 K": 8.1}}, "undoped_carriers_of_each_sign_per_cm3": {"300 K": 2.2e+19, "600 K": 5.3e+19, "900 K": 9.5e+19}, "fermi_level_below_the_valence_band_top_eV": {"300 K": [-0.01, 0.0, 0.04, 0.17], "600 K": [-0.05, -0.05, 0.0, 0.15], "900 K": [-0.1, -0.09, -0.05, 0.13]}, "conductivity_mass_in_electron_masses": {"300 K": [0.55, 0.55, 0.56, 0.64], "600 K": [0.61, 0.61, 0.62, 0.69], "900 K": [0.68, 0.68, 0.68, 0.74]}, "seebeck_mass_in_electron_masses": {"300 K": [1.8, 1.8, 2.0, 2.5], "600 K": [2.2, 2.2, 2.2, 2.2], "900 K": [2.1, 2.1, 2.1, 2.0]}, "highest_power_factor_over_relaxation_time_1e10_W_per_m_K2_s": {"300 K": 26, "600 K": 58, "900 K": 74}, "doping_at_that_power_factor_per_cm3": {"300 K": 5e+20, "600 K": 7e+20, "900 K": 1e+21}, "seebeck_coefficient_at_that_power_factor_microvolt_per_K": {"300 K": 103, "600 K": 135, "900 K": 138}, "overlap_of_these_bands_eV": 0.05}, "structure": {"cell": {"a": 6.713, "b": 3.881, "c": 6.655, "beta": 109.32}, "sites": [["Sn", "1a", 0, 0, 0], ["Te", "1e", 0.5, 0.5, 0], ["Se", "2m", 0.2383, 0, 0.7379], ["Se", "2n", 0.2399, 0.5, 0.2545]], "relaxed_in": "r²SCAN+rVV10", "starting_structure": "a calculated one from the Alexandria database"}, "ground_state": {"method": "r²SCAN+rVV10", "program": "dft", "energy_above_hull_meV_per_atom": 19, "magnetic_order": "none"}, "notes_on_the_results": {"notes": ["The undoped crystal's own electrons and holes change the coefficient by 10 μV/K or more up to 10²⁰ per cm³ at 300 K, up to 10²⁰ at 600 K and up to 10²¹ at 900 K, and the second set's often at heavier doping and lower temperature too. Those values hang on the overlap, and on giving electrons and holes the same relaxation time. r²SCAN can close a real gap. HSE06 gives these bands a gap of 0.22 eV.", "The bands have an overlap of 0.05 eV, against an overlap of 0.06 eV without spin–orbit coupling. A narrow gap or an overlap can change much with the method, and these results with it.", "Within 0.3 eV of their top, the valence bands have maxima at the zone-boundary point k = (0, 0.5, 0) (one valley), at a point near k = (0.5, 0.16, 0) (2 valleys, 0.03 eV lower) and at a point near k = (0, 0.19, 0.5) (2 valleys, 0.08 eV lower). Here k is in the reciprocal axes of the conventional cell. Valleys with a barrier of under 15 meV between them count as one.", "If the real crystal has a gap, even HSE06 may leave it too narrow or closed, since the structure was relaxed without one, which can move the bonds that set it.", "The undoped values hang on the overlap, and the coefficient above all on the assumption that electrons and holes have the same relaxation time. At 300, 600 and 900 K the two sets disagree even in its sign, so the bands alone don't settle it.", "The highest power factor is sought among the dopings of 10¹⁷ to 10²¹ per cm³ that give the coefficient the carriers' own sign, and leave the Fermi level within 0.5 eV of the overlap. At 900 K it is still rising at one of those limits.", "The remaining notes are on the crystal's structure and ground state.", "The ground state's bands, in r²SCAN+rVV10, touch or overlap only slightly, and that functional can close a real gap."]}, "run_times": {"this_property": ["r²SCAN single point, 2 runs (6 atoms): 9 s (54 k-points) and 40 s (560 k-points) on 4 vCPUs (Intel Xeon).", "r²SCAN single point with band energies, 2 runs (6 atoms, 250 k-points): 34 s (bands at 1,228 k-points) and 45 s (bands at 386 k-points) on 16 vCPUs (Intel Xeon).", "r²SCAN single point with band energies (6 atoms, 250 k-points, bands at 37 k-points): 27 s on 4 vCPUs (Intel Xeon).", "r²SCAN+SOC single point with band energies, 3 runs (6 atoms, 320 k-points): from 24 s (bands at 72 k-points) to 59 s (bands at 300 k-points) on 16 vCPUs (Intel Xeon), summing to 2.3 min.", "BoltzTraP2, band interpolation and Boltzmann transport (6 atoms, 7 bands, 598 irreducible k-points): 6 s on 4 vCPUs (AMD EPYC).", "BoltzTraP2, band interpolation and search for valleys (6 atoms, 7 bands, 598 irreducible k-points): 4 s on 4 vCPUs (AMD EPYC).", "Together these used 64 vCPU-minutes."]}}